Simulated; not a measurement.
{"formula": "Y2NiSn4", "space_group": "Amm2", "property": "relaxed structure and formation energy", "method": {"name": "r²SCAN", "program": "dft", "known_error": "On alloys and other crystals with few anions or none in our tests, it missed measured formation enthalpies by 0.05 eV per atom and volumes by 1.5% on average. Its competing phases and elements may have used any of our builds. Put on one zero, their energies agreed within 0.13 meV per atom in nine of ten, but about one magnetic run in fifty ended in another state."}, "notes": ["A learned potential took the relaxation's first steps, and DFT finished it. No distortion of lower symmetry was looked for, except any that an order of spins or orbitals brings, so the crystal may be unstable against one.", "The values with spin–orbit coupling rest on a further run, with no atom moved. All the others leave it out.", "The hull is built from a list of measured and predicted phases of these elements, in the same method. Most of those were relaxed by a learned potential and then loosely by DFT, which in a few left the potential's cell as it was.", "In our tests the cohesive energies of 22 transition metals missed by 0.4 eV per atom on average, and a compound carries its elements' errors in proportion.", "The states at the Fermi level are averaged over about 0.1 eV.", "A label such as Y1 counts that element's sites, in the structure's order.", "The formation energy is relative to hcp Y (ferromagnetic in r²SCAN, unlike the real metal; the moments lower that metal by about 40 meV per Y atom), ferromagnetic fcc Ni and grey Sn.", "r²SCAN puts grey tin, the reference for Sn, about 0.1 eV per atom too far below white tin, the metal (against the real difference in Mehl et al., arXiv:2010.07168). So a metal's formation energy can be about 0.1 eV too high for each Sn atom, as our fit to measured intermetallics also finds, with a wide scatter. That changes its energy above the hull only where elemental Sn is a competing phase."], "values": {"formation_energy_eV_per_atom": -0.59, "energy_above_hull_meV_per_atom": 27, "cohesive_energy_eV_per_atom": 4.3, "band_gap_eV": 0.0, "states_at_fermi_level_per_eV_per_atom": 0.37, "unenhanced_sommerfeld_coefficient_mJ_per_K2_per_mol_of_atoms": 0.87, "density_g_per_cm3": 7.06, "volume_Å3_per_atom": 23.89, "magnetic_order": "none", "formation_energy_with_spin_orbit_eV_per_atom": -0.59, "band_gap_with_spin_orbit_eV": 0.0, "states_at_fermi_level_with_spin_orbit_per_eV_per_atom": 0.37, "dimensions_of_bonding": 3, "is_polar": true, "nearest_neighbours_Å": {"Ni–Sn": 2.45, "Sn–Sn": 2.9, "Y–Sn": 3.19}, "neighbours": {"Y1": "10 Sn at 3.19 to 3.43 Å", "Y2": "10 Sn at 3.27 to 3.65 Å and 4 Ni at 3.42 Å", "Ni": "5 Sn (1 at 2.45, 2 at 2.51 and 2 at 2.52 Å) and 4 Y at 3.42 Å", "Sn1 and Sn4": "2 Ni at 2.51 to 2.52 Å (121 to 122° apart), 4 Sn at 3.10 Å and 4 Y at 3.22 to 3.45 Å", "Sn2": "1 Ni at 2.45 Å, 2 Sn at 2.90 Å and 6 Y (4 at 3.27 and 2 at 3.43 Å)", "Sn3": "2 Sn at 2.90 Å (99° apart) and 6 Y (4 at 3.19 and 2 at 3.65 Å)"}, "lowest_mixture_of_other_formulas": [{"formula": "YNiSn2", "space_group": "Pnma", "share_of_atoms": 0.571, "formation_energy_eV_per_atom": -0.6, "structure_is_from": "the Materials Project"}, {"formula": "YSn2", "space_group": "Cmcm", "share_of_atoms": 0.429, "formation_energy_eV_per_atom": -0.639, "structure_is_from": "the Materials Project"}], "energy_above_that_mixture_meV_per_atom": 27}, "structure": {"cell": {"a": 4.396, "b": 4.385, "c": 17.354}, "sites": [["Y", "2a", 0, 0, 0], ["Y", "2b", 0.5, 0, 0.2107], ["Ni", "2a", 0, 0, 0.7928], ["Sn", "2a", 0, 0, 0.3641], ["Sn", "2a", 0, 0, 0.6517], ["Sn", "2b", 0.5, 0, 0.5429], ["Sn", "2b", 0.5, 0, 0.8631]], "relaxed_in": "r²SCAN", "before_relaxation": {"source": "a guess, made by putting other elements into another crystal's structure, and relaxing or resizing it with learned potentials", "space_group": "Amm2", "cell": {"a": 4.393, "b": 4.399, "c": 17.207}, "sites": [["Y", "2a", 0, 0, 0], ["Y", "2b", 0.5, 0, 0.2099], ["Ni", "2a", 0, 0, 0.793], ["Sn", "2a", 0, 0, 0.3636], ["Sn", "2a", 0, 0, 0.6515], ["Sn", "2b", 0.5, 0, 0.5417], ["Sn", "2b", 0.5, 0, 0.8626]]}}, "notes_on_the_results": {"notes": ["Another structure of this formula, one built by analogy in space group Pnma, lies 17 meV per atom below the crystal. That structure has a formation energy of −0.607 eV per atom and 23.6 Å³ per atom, and is listed with 28 atoms in its primitive cell. On its own mesh of k-points, that structure's gap is zero in r²SCAN.", "The relaxed crystal is itself among the listed phases, one built by analogy with a form of Ce₂NiSn₄.", "No lower state came from starting with parallel or opposed spins."]}, "run_times": {"relaxation_and_ground_state": ["The learned potential PET-OMat, first guess at the structure, which DFT may not use (7 atoms): 9 s on 4 vCPUs (AMD EPYC).", "r²SCAN single point, 8 runs (7 atoms): from 15 s (216 k-points, light settings) to 32 s (540 k-points) on 4 vCPUs, summing to 2.8 min.", "r²SCAN single point, 4 runs (14 atoms, spin-polarised, light settings): from 15 s (120 k-points) to 24 s (144 k-points) on 16 vCPUs (AMD EPYC), summing to 81 s.", "r²SCAN relaxation (7 atoms, 280 k-points, 6 steps): 13 s on 16 vCPUs (AMD EPYC).", "r²SCAN single point with band energies (7 atoms, 270 k-points, bands at 238 k-points): 13 s on 16 vCPUs (AMD EPYC).", "r²SCAN single point with density of states (7 atoms, 189 k-points, 1,512-point k-mesh for the density of states): 13 s on 16 vCPUs (AMD EPYC).", "r²SCAN+SOC single point with density of states (7 atoms, 189 k-points, 1,512-point k-mesh for the density of states): 41 s on 16 vCPUs (AMD EPYC).", "Together these used 55 vCPU-minutes."]}}